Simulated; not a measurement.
{"subject": "A step of wet etching: the Ti–O bond of Ti(OH)F₂–OTi(OH)₃, attacked in water by HF, with 3 further water molecules", "context": "The cluster is a free molecule that stands for one site of TiO₂, with no lattice to hold it. A metal starts with at most four neighbours here, fewer than it has in many solids, and so may react far more easily than its film. Its levels include its uptake of water, which is taken to be fast, so they aren't like for like with a nonmetal's. It can take up only the case's own few waters, which it shares with any second metal, so it may still have too few. The etchant is met in dilute HF. Clusters and etchants are crossed systematically, so this needn't be a workable etch, and one step's rate isn't a film's etch rate.", "cluster_smiles": "[OH][Ti]([OH])([OH])[O:2][Ti:1]([OH])([F])[F]", "etchant_smiles": "[FH:3]", "numbered_atoms": "1 is the centre, 2 leaves it, and 3 or an atom like it attacks. Protons on N, O, S and halogens are free to move, so the names are of the starting forms.", "total_charge": 0, "method": {"search": "A learned potential (OrbMol-v2), with a correction for the solvent that we fitted to DFT, searched at random for the complexes, intermediates and saddles, with protons passing directly or by way of the other molecules. It kept only paths on which the named etchant breaks the named bond, though a water may bind the centre too, and which leave the cluster's other bonds whole. So an attack by another of the molecules, on another bond or on a capping group may be faster. It also left out structures with a further bridge to a metal, which can be much lower. Most of that search ran on a quicker network that we taught to copy the potential, which then refined the lowest. A second search tried more of the waters on each metal, and other ways of sharing them and their protons, at the minima and saddles of the likelier paths, and a third did so again at those that then seemed to decide the barrier. DFT converged those that seemed clearly lower, and ωB97M-V chose among them. B3LYP-D4 binds each of a metal's ligands about 10 kJ/mol more weakly than ωB97M-V. That, and its liking for H₃O⁺, were then allowed for in choosing those forms, the paths and the side wells. All structures are closed shells, so no path by way of radicals, or of the solid's own electrons and holes, was searched.", "structures_and_vibrations": "B3LYP-D4 in PySCF, in a C-PCM continuum of water with SMD's radii (but at least 2 Å for metals), then converged the lowest candidates, followed each saddle downhill to both its ends by relaxations in short steps, and gave the vibrations, by differences of its forces. Its basis is def2-SVP on H to F, and def2-TZVP on heavier atoms without the main groups' f functions, with diffuse functions on N, chalcogens and halogens. Every structure, vibration and energy here is from DFT or beyond. ", "energies": "Final energies are single points by PySCF, in the def2-TZVPD basis with density fitting, in SMD's continuum of water at 25 °C, with SMD18's radii for Br and I and at least 2 Å for each metal. Elements past Kr have def2's scalar-relativistic core potentials, and there is no other relativity, no spin–orbit coupling and no counterpoise correction. The second continuum is C-PCM, with 1.2 times the van der Waals radii (1.32 Å for H, and at least 2.4 Å for metals) and no surface tensions. The values in a vacuum are on the same structures. There most ions with two or more negative charges don't bind their last electrons, which only the basis holds in. CCSD(T) is a composite estimate of its basis limit in a vacuum, with ωB97M-V's solvation energy added: Hartree–Fock in quadruple zeta, MP2's correlation extrapolated from triple and quadruple zeta (both by PySCF), and Psi4's DLPNO-CCSD(T) less its local MP2 in triple zeta, with its normal cut-offs, but for a tight one on pairs and looser ones on triples. The bases are jun-cc-pV(n+d)Z for H, B to F and Al to Cl, cc-pwCVnZ for the d block, and aug-cc-pwCVnZ less its highest diffuse shell for the heavier p block, with core potentials from Cu on. The d block's outer cores and the heavier p block's d shells are correlated, and other cores are frozen. On 14 small reactions of ours, the local approximation was 0.014 eV (0.6% of their mean size) from canonical CCSD(T) on average, and at most 0.04 eV (3%), and bound every complex a little too weakly.", "charges_and_bond_orders": "Charges, Wiberg's bond orders (both in intrinsic atomic orbitals) and frontier levels are ωB97M-V's in SMD. Atoms are numbered by their lines in that point's own structure, and angles are in degrees.", "free_energies": "A free energy adds to each method's energy the zero-point and thermal terms of a rigid rotor and harmonic oscillator, with Grimme's free-rotor entropy for soft modes, at 1 mol/L. Each state is the lowest arrangement that was found for it, with no symmetry number or entropy of conformers, so values are for one bond. Changes of conformer and of hydrogen bonds, the moves of protons away from an intermediate's centre or within the reactants' and products' complexes, and a metal's uptake of water are all taken to be fast.", "barriers_and_rates": "The barrier is the largest rise in free energy along the path, from the separate reactants, their complex, or any intermediate that is reached before that rise's top. B3LYP-D4, with estimated thermal terms, judges which minima off the path are so reached. But where such a minimum seemed deep enough to raise the barrier, and its way in lay within about 30 kJ/mol of that top, ωB97M-V at 25 °C settles it for all methods. Every method's barrier is along the path that is lowest by ωB97M-V, which needn't be its own lowest. Rates are Eyring's, with no tunnelling or recrossing. The continuum is that of pure water at 25 °C at every temperature, which is a rough stand-in for a hot or concentrated bath, and its own entropy is counted in the energy. Bringing molecules together costs a gas's entropy here, so a barrier from the separate reactants probably grows too fast with temperature, by roughly 15 kJ/mol in 100 K, and these rates give no reliable activation energy."}, "known_errors": "These calculations missed their check against measurements, in every method. On 31 measured rates of molecules in water, ωB97M-V's barriers are 13 kJ/mol (17%) off on average, which is over a hundredfold in rate. It orders 49 of 53 clearly different pairs of molecules' rates rightly, but its differences are about as far off as the measured ones are large. Against 19 etch rates of Si, Ge and their compounds, each taken as one site's barrier, it's 27 kJ/mol (30%) off, and orders only 16 of 21 clear pairs rightly, so it doesn't predict selectivities. Its 22 activation energies are 30 kJ/mol (51%) too low on average. No molecule tested an oxidation, fluoride's attack on Si, or any bond of Si or Ge but Si–O, and nothing tested HfO₂, ZrO₂, a low-k film or any III–V compound but AlN. For metals, ωB97M-V's barriers are 15 kJ/mol (29%) too low on average for eight exchanges on dissolved Al and Ga. Against nine etch rates of metals' oxides they are 44 (54%) too low, and order only 8 of 14 clear pairs rightly. In our own tests, three new searches in place of the one, with an earlier and less thorough way of following them up, moved 102 barriers by 4 kJ/mol (6%) on average, 13 of them by over 10, and by at most 26. Converging and vibrating the structures again in a triple-zeta basis on every atom moved 21 smaller cases' barriers by 1.2 kJ/mol (1.4%) on average, and by at most 4. The forces leave out the grid's response. Adding it, on a finer grid, moved 34 structures' free energies by 0.3 kJ/mol on average (0.4% of a typical barrier), and by at most 3.", "separate_reactants": {"about": "The zero of every level is the cluster alone at 1 mol/L, and the etchant together with its waters at 1 mol/L, each in the continuum. Its metal has taken up no more water there, so the other levels include any that it then binds.", "cluster": {"centre": "Ti6", "centre's_charge": 1.63, "centre's_neighbours": [{"atoms": "Ti6–O5", "group": "O(Ti), which leaves", "length_ang": 1.766, "bond_order": 1.11, "charge": -0.73, "hydrogen_bonds_accepted": 0}, {"atoms": "Ti6–O7", "group": "OH", "length_ang": 1.796, "bond_order": 1.04, "charge": -0.77, "hydrogen_bonds_accepted": 0, "angle_from_the_leaving_atom": 105}, {"atoms": "Ti6–F8", "group": "F", "length_ang": 1.804, "bond_order": 0.77, "charge": -0.52, "hydrogen_bonds_accepted": 0, "angle_from_the_leaving_atom": 111}, {"atoms": "Ti6–F9", "group": "F", "length_ang": 1.804, "bond_order": 0.77, "charge": -0.52, "hydrogen_bonds_accepted": 0, "angle_from_the_leaving_atom": 110}], "highest_filled_eV": -11.644, "lowest_empty_eV": 0.278}, "etchant_with_its_waters": {"molecules": "HF + 3 H₂O", "highest_filled_eV": -11.694}}, "mechanism": "binding first: the metal takes a new group, beside its waters or in place of one, and the bond breaks afterwards", "lowest_path_found": [{"point": "the reactants' complex", "molecules": "Ti₂H₁₀O₈F₂ + HF", "free_energy_at_25_C_kJ_per_mol": {"ωB97M-V": -22.6, "PBE0-D3(BJ)": -7.6, "r²SCAN-D4": -27.3, "LC-ωPBE-D3(BJ)": -13.0, "ωB97M-V in C-PCM": -35.6}, "energy_without_thermal_terms_by_ωB97M-V_kJ_per_mol": -88.0, "centre": "Ti6", "centre's_charge": 1.55, "centre's_neighbours": [{"atoms": "Ti6–O5", "group": "O(Ti), which leaves", "length_ang": 1.807, "bond_order": 1.01, "charge": -0.7, "hydrogen_bonds_accepted": 0}, {"atoms": "Ti6–O7", "group": "OH", "length_ang": 1.88, "bond_order": 0.81, "charge": -0.79, "hydrogen_bonds_accepted": 1, "angle_from_the_leaving_atom": 96}, {"atoms": "Ti6–F8", "group": "F", "length_ang": 1.83, "bond_order": 0.75, "charge": -0.53, "hydrogen_bonds_accepted": 0, "angle_from_the_leaving_atom": 97}, {"atoms": "Ti6–F9", "group": "F", "length_ang": 1.855, "bond_order": 0.68, "charge": -0.56, "hydrogen_bonds_accepted": 0, "angle_from_the_leaving_atom": 101}, {"atoms": "Ti6–O11", "group": "OH₂", "length_ang": 2.255, "bond_order": 0.23, "charge": -0.72, "hydrogen_bonds_accepted": 0, "angle_from_the_leaving_atom": 175}, {"atoms": "Ti6–O13", "group": "OH₂", "length_ang": 2.171, "bond_order": 0.3, "charge": -0.72, "hydrogen_bonds_accepted": 0, "angle_from_the_leaving_atom": 93}]}, {"point": "saddle 1", "what": "Between the two ends of its descents, Ti6–F10 forms and H18 moves from F10 to O3.", "unstable_mode_per_cm": "136i", "that_mode_mostly_changes": ["Ti6–F10"], "free_energy_at_25_C_kJ_per_mol": {"ωB97M-V": -6.9, "PBE0-D3(BJ)": 23.9, "r²SCAN-D4": 2.1, "LC-ωPBE-D3(BJ)": 2.0, "ωB97M-V in C-PCM": -0.4}, "energy_without_thermal_terms_by_ωB97M-V_kJ_per_mol": -79.6, "centre": "Ti6", "centre's_charge": 1.44, "centre's_neighbours": [{"atoms": "Ti6–O5", "group": "O(Ti), which leaves", "length_ang": 1.998, "bond_order": 0.52, "charge": -0.65, "hydrogen_bonds_accepted": 0}, {"atoms": "Ti6–O7", "group": "O", "length_ang": 1.655, "bond_order": 1.86, "charge": -0.73, "hydrogen_bonds_accepted": 0, "angle_from_the_leaving_atom": 104}, {"atoms": "Ti6–F8", "group": "F", "length_ang": 1.879, "bond_order": 0.62, "charge": -0.61, "hydrogen_bonds_accepted": 0, "angle_from_the_leaving_atom": 92}, {"atoms": "Ti6–F9", "group": "F", "length_ang": 1.954, "bond_order": 0.47, "charge": -0.61, "hydrogen_bonds_accepted": 1, "angle_from_the_leaving_atom": 89}, {"atoms": "Ti6–F10", "group": "F", "length_ang": 2.399, "bond_order": 0.15, "charge": -0.68, "hydrogen_bonds_accepted": 1, "angle_from_the_leaving_atom": 85}, {"atoms": "Ti6–O12", "group": "OH₂", "length_ang": 2.187, "bond_order": 0.28, "charge": -0.71, "hydrogen_bonds_accepted": 0, "angle_from_the_leaving_atom": 158}], "other_changing_bonds": [{"atoms": "O3–H18", "length_ang": 1.096, "bond_order": 0.54}, {"atoms": "F10–H18", "length_ang": 1.281, "bond_order": 0.29}]}, {"point": "intermediate 1", "what": "an intermediate with the bond whole, and a new group other than water on the metal", "molecules": "Ti₂H₁₁O₈F₃", "free_energy_at_25_C_kJ_per_mol": {"ωB97M-V": -66.8, "PBE0-D3(BJ)": -38.7, "r²SCAN-D4": -63.3, "LC-ωPBE-D3(BJ)": -53.3, "ωB97M-V in C-PCM": -81.3}, "energy_without_thermal_terms_by_ωB97M-V_kJ_per_mol": -137.0, "centre": "Ti6", "centre's_charge": 1.55, "centre's_neighbours": [{"atoms": "Ti6–O5", "group": "O(Ti), which leaves", "length_ang": 1.74, "bond_order": 1.3, "charge": -0.7, "hydrogen_bonds_accepted": 0}, {"atoms": "Ti6–O7", "group": "OH₂", "length_ang": 2.298, "bond_order": 0.21, "charge": -0.73, "hydrogen_bonds_accepted": 0, "angle_from_the_leaving_atom": 168}, {"atoms": "Ti6–F8", "group": "F", "length_ang": 1.837, "bond_order": 0.72, "charge": -0.54, "hydrogen_bonds_accepted": 0, "angle_from_the_leaving_atom": 103}, {"atoms": "Ti6–F9", "group": "F", "length_ang": 1.851, "bond_order": 0.69, "charge": -0.56, "hydrogen_bonds_accepted": 0, "angle_from_the_leaving_atom": 102}, {"atoms": "Ti6–F10", "group": "F", "length_ang": 1.905, "bond_order": 0.55, "charge": -0.59, "hydrogen_bonds_accepted": 1, "angle_from_the_leaving_atom": 97}, {"atoms": "Ti6–O13", "group": "OH₂", "length_ang": 2.168, "bond_order": 0.31, "charge": -0.73, "hydrogen_bonds_accepted": 0, "angle_from_the_leaving_atom": 88}]}, {"point": "held point 1", "what": "No lower saddle was found for this part, in which Ti6–O5 breaks. In its place this is the structure relaxed with O5–Ti6 held apart, from which DFT falls to the bonded side when it's let go.", "force_left_on_that_bond_eV_per_ang": 0.03, "free_energy_at_25_C_kJ_per_mol": {"ωB97M-V": -7.4, "PBE0-D3(BJ)": 23.1, "r²SCAN-D4": 10.6, "LC-ωPBE-D3(BJ)": -3.2, "ωB97M-V in C-PCM": 0.7}, "energy_without_thermal_terms_by_ωB97M-V_kJ_per_mol": -82.7, "centre": "Ti6", "centre's_charge": 1.49, "centre's_neighbours": [{"atoms": "Ti6–O5", "group": "O(Ti), which leaves", "length_ang": 3.639, "bond_order": 0, "charge": -0.67, "hydrogen_bonds_accepted": 0}, {"atoms": "Ti6–O7", "group": "OH₂", "length_ang": 2.165, "bond_order": 0.29, "charge": -0.71, "hydrogen_bonds_accepted": 0, "angle_from_the_leaving_atom": 75}, {"atoms": "Ti6–F8", "group": "F", "length_ang": 1.914, "bond_order": 0.51, "charge": -0.59, "hydrogen_bonds_accepted": 1, "angle_from_the_leaving_atom": 73}, {"atoms": "Ti6–F9", "group": "F", "length_ang": 1.863, "bond_order": 0.63, "charge": -0.6, "hydrogen_bonds_accepted": 0, "angle_from_the_leaving_atom": 71}, {"atoms": "Ti6–F10", "group": "F", "length_ang": 1.902, "bond_order": 0.55, "charge": -0.57, "hydrogen_bonds_accepted": 1, "angle_from_the_leaving_atom": 78}, {"atoms": "Ti6–O12", "group": "O", "length_ang": 1.648, "bond_order": 1.86, "charge": -0.74, "hydrogen_bonds_accepted": 0, "angle_from_the_leaving_atom": 177}]}, {"point": "the products' complex", "molecules": "TiH₅O₃F₃ + TiH₆O₅", "free_energy_at_25_C_kJ_per_mol": {"ωB97M-V": -34.4, "PBE0-D3(BJ)": -14.1, "r²SCAN-D4": -33.8, "LC-ωPBE-D3(BJ)": -23.8, "ωB97M-V in C-PCM": -44.6}, "energy_without_thermal_terms_by_ωB97M-V_kJ_per_mol": -99.8, "centre": "Ti6", "centre's_charge": 1.59, "centre's_neighbours": [{"atoms": "Ti6–O5", "group": "OH(Ti), which leaves", "length_ang": 5.864, "bond_order": 0, "charge": -0.76, "hydrogen_bonds_accepted": 0}, {"atoms": "Ti6–O7", "group": "OH", "length_ang": 1.766, "bond_order": 1.2, "charge": -0.7, "hydrogen_bonds_accepted": 0}, {"atoms": "Ti6–F8", "group": "F", "length_ang": 1.838, "bond_order": 0.72, "charge": -0.55, "hydrogen_bonds_accepted": 0}, {"atoms": "Ti6–F9", "group": "F", "length_ang": 1.879, "bond_order": 0.6, "charge": -0.55, "hydrogen_bonds_accepted": 1}, {"atoms": "Ti6–F10", "group": "F", "length_ang": 1.826, "bond_order": 0.75, "charge": -0.53, "hydrogen_bonds_accepted": 0}, {"atoms": "Ti6–O12", "group": "OH₂", "length_ang": 2.168, "bond_order": 0.31, "charge": -0.73, "hydrogen_bonds_accepted": 0}, {"atoms": "Ti6–O13", "group": "OH₂", "length_ang": 2.335, "bond_order": 0.2, "charge": -0.73, "hydrogen_bonds_accepted": 0}]}], "barrier": {"at_25_C_kJ_per_mol": {"ωB97M-V": 59.4, "PBE0-D3(BJ)": 61.8, "r²SCAN-D4": 73.9, "LC-ωPBE-D3(BJ)": 50.1, "ωB97M-V in C-PCM": 82.0}, "range_over_the_methods_kJ_per_mol": 31.9, "that_range_as_percent_of_ωB97M-V's_barrier": 54, "by_ωB97M-V_it_runs": "from intermediate 1 to held point 1", "its_parts_by_ωB97M-V_kJ_per_mol": {"energy_in_a_vacuum": 151.6, "the_continuum": -97.3, "zero_point_energy": 5.7, "thermal_enthalpy": -1.3, "minus_T_times_entropy": 0.6}, "the_same_rise_by_the_structures'_B3LYP-D4_kJ_per_mol": 46.7}, "rates": [{"celsius": 25, "barrier_by_ωB97M-V_kJ_per_mol": 59.4, "log10_of_the_rate_per_second_with_1_mol_per_L_of_etchant": {"ωB97M-V": 2.4, "PBE0-D3(BJ)": 2.0, "r²SCAN-D4": -0.2, "LC-ωPBE-D3(BJ)": 4.0, "ωB97M-V in C-PCM": -1.6}}, {"celsius": 80, "barrier_by_ωB97M-V_kJ_per_mol": 59.9, "log10_of_the_rate_per_second_with_1_mol_per_L_of_etchant": {"ωB97M-V": 4.0, "PBE0-D3(BJ)": 3.7, "r²SCAN-D4": 1.9, "LC-ωPBE-D3(BJ)": 5.4, "ωB97M-V in C-PCM": 0.7}}], "another_path": {"mechanism": "binding first: the metal takes a new group, beside its waters or in place of one, and the bond breaks afterwards", "points": ["the reactants' complex", "saddle 1", "intermediate 1", {"point": "saddle 2", "what": "Between the two ends of its descents, H20 moves from O11 to O5.", "unstable_mode_per_cm": "690i", "that_mode_mostly_changes": ["O11–H20", "O5–H20"], "free_energy_at_25_C_kJ_per_mol": {"ωB97M-V": -1.2, "PBE0-D3(BJ)": -2.5, "r²SCAN-D4": -14.2, "LC-ωPBE-D3(BJ)": 0.7, "ωB97M-V in C-PCM": 1.9}, "energy_without_thermal_terms_by_ωB97M-V_kJ_per_mol": -61.4, "centre": "Ti6", "centre's_charge": 1.63, "centre's_neighbours": [{"atoms": "Ti6–O5", "group": "OH(Ti), which leaves", "length_ang": 2.042, "bond_order": 0.44, "charge": -0.79, "hydrogen_bonds_accepted": 0}, {"atoms": "Ti6–O7", "group": "OH", "length_ang": 1.778, "bond_order": 1.12, "charge": -0.75, "hydrogen_bonds_accepted": 0, "angle_from_the_leaving_atom": 92}, {"atoms": "Ti6–F8", "group": "F", "length_ang": 1.839, "bond_order": 0.73, "charge": -0.54, "hydrogen_bonds_accepted": 0, "angle_from_the_leaving_atom": 170}, {"atoms": "Ti6–F9", "group": "F", "length_ang": 1.822, "bond_order": 0.73, "charge": -0.54, "hydrogen_bonds_accepted": 0, "angle_from_the_leaving_atom": 86}, {"atoms": "Ti6–F10", "group": "F", "length_ang": 1.849, "bond_order": 0.66, "charge": -0.54, "hydrogen_bonds_accepted": 1, "angle_from_the_leaving_atom": 86}], "other_changing_bonds": [{"atoms": "O5–H20", "length_ang": 1.17, "bond_order": 0.45}, {"atoms": "O11–H20", "length_ang": 1.261, "bond_order": 0.37}]}, {"point": "intermediate 2", "what": "an intermediate with the bond whole, and a new group other than water on the metal", "molecules": "Ti₂H₁₁O₈F₃", "free_energy_at_25_C_kJ_per_mol": {"ωB97M-V": -42.9, "PBE0-D3(BJ)": -10.5, "r²SCAN-D4": -30.6, "LC-ωPBE-D3(BJ)": -33.4, "ωB97M-V in C-PCM": -47.0}, "energy_without_thermal_terms_by_ωB97M-V_kJ_per_mol": -118.5, "centre": "Ti6", "centre's_charge": 1.6, "centre's_neighbours": [{"atoms": "Ti6–O5", "group": "OH(Ti), which leaves", "length_ang": 2.069, "bond_order": 0.43, "charge": -0.8, "hydrogen_bonds_accepted": 0}, {"atoms": "Ti6–O7", "group": "OH₂", "length_ang": 2.229, "bond_order": 0.26, "charge": -0.74, "hydrogen_bonds_accepted": 0, "angle_from_the_leaving_atom": 82}, {"atoms": "Ti6–F8", "group": "F", "length_ang": 1.843, "bond_order": 0.71, "charge": -0.55, "hydrogen_bonds_accepted": 0, "angle_from_the_leaving_atom": 87}, {"atoms": "Ti6–F9", "group": "F", "length_ang": 1.838, "bond_order": 0.73, "charge": -0.54, "hydrogen_bonds_accepted": 0, "angle_from_the_leaving_atom": 165}, {"atoms": "Ti6–F10", "group": "F", "length_ang": 1.885, "bond_order": 0.6, "charge": -0.56, "hydrogen_bonds_accepted": 1, "angle_from_the_leaving_atom": 87}, {"atoms": "Ti6–O12", "group": "OH", "length_ang": 1.82, "bond_order": 1.02, "charge": -0.75, "hydrogen_bonds_accepted": 0, "angle_from_the_leaving_atom": 95}]}, {"point": "saddle 3", "what": "Between the two ends of its descents, Ti6–O5 breaks.", "unstable_mode_per_cm": "71i", "that_mode_mostly_changes": ["O5–Ti6"], "free_energy_at_25_C_kJ_per_mol": {"ωB97M-V": -18.8, "PBE0-D3(BJ)": 6.3, "r²SCAN-D4": -16.9, "LC-ωPBE-D3(BJ)": -6.3, "ωB97M-V in C-PCM": -28.7}, "energy_without_thermal_terms_by_ωB97M-V_kJ_per_mol": -86.0, "centre": "Ti6", "centre's_charge": 1.61, "centre's_neighbours": [{"atoms": "Ti6–O5", "group": "OH(Ti), which leaves", "length_ang": 2.954, "bond_order": 0.06, "charge": -0.77, "hydrogen_bonds_accepted": 0}, {"atoms": "Ti6–O7", "group": "OH", "length_ang": 1.905, "bond_order": 0.72, "charge": -0.82, "hydrogen_bonds_accepted": 1, "angle_from_the_leaving_atom": 77}, {"atoms": "Ti6–F8", "group": "F", "length_ang": 1.862, "bond_order": 0.65, "charge": -0.57, "hydrogen_bonds_accepted": 0, "angle_from_the_leaving_atom": 65}, {"atoms": "Ti6–F9", "group": "F", "length_ang": 1.893, "bond_order": 0.58, "charge": -0.56, "hydrogen_bonds_accepted": 1, "angle_from_the_leaving_atom": 82}, {"atoms": "Ti6–F10", "group": "F", "length_ang": 1.844, "bond_order": 0.71, "charge": -0.55, "hydrogen_bonds_accepted": 0, "angle_from_the_leaving_atom": 84}, {"atoms": "Ti6–O12", "group": "OH", "length_ang": 1.809, "bond_order": 1.03, "charge": -0.75, "hydrogen_bonds_accepted": 0, "angle_from_the_leaving_atom": 173}]}, "the products' complex"], "barrier_at_25_C_kJ_per_mol": {"ωB97M-V": 65.6, "PBE0-D3(BJ)": 45.0, "r²SCAN-D4": 49.1, "LC-ωPBE-D3(BJ)": 54.0, "ωB97M-V in C-PCM": 83.2}}, "net_reaction": {"about": "That bond's reaction with the neutral reagent, between separate molecules in the continuum with no explicit water, each at 1 mol/L but for water, which is pure. Against eight measured equilibria, ωB97M-V's net reactions are 28 kJ/mol (109%) too favourable for the four in which HF replaces a borate's OH, and 6 (47%) off on average for the rest. Against the NBS tables (Wagman et al., J. Phys. Chem. Ref. Data 11, Suppl. 2, 1982), ωB97M-V in SMD hydrates a lone HF 14 kJ/mol (43%) too weakly, and a water 4 kJ/mol (16%) too strongly, which by itself makes the side with HF too high.", "smiles": "F + [OH][Ti]([OH])([OH])[O][Ti]([OH])([F])[F] >> [OH][Ti]([F])([F])[F] + [OH][Ti]([OH])([OH])[OH]", "free_energy_at_25_C_kJ_per_mol": {"ωB97M-V": -22.9, "PBE0-D3(BJ)": -19.0, "r²SCAN-D4": -23.1, "LC-ωPBE-D3(BJ)": -25.1, "CCSD(T)": -8.9, "ωB97M-V in C-PCM": -19.6}, "energy_without_thermal_terms_by_ωB97M-V_kJ_per_mol": -1.1}, "other_saddles_or_held_points": {"about": "These are the structures' own B3LYP-D4 energies, with no thermal terms, above the reactants' complex. None is on the paths above.", "list": [{"between": ["intermediate 1", "a side reaction's product"], "is_a_saddle": true, "energy_kJ_per_mol": 2.8, "changing_bonds_ang": ["Ti–F 2.87", "O–H 1.26", "O–H 1.16", "O–H 1.03", "O–H 1.56"]}, {"between": ["intermediate 1", "an intermediate with the bond whole, and a new group other than water on the metal"], "is_a_saddle": true, "energy_kJ_per_mol": 14.1, "changing_bonds_ang": ["Ti–F 2.18", "F–H 1.15", "O–H 1.20"]}, {"between": ["the reactants' complex", "an intermediate with the bond whole, and a new group other than water on the metal"], "is_a_saddle": true, "energy_kJ_per_mol": 17.2, "changing_bonds_ang": ["Ti–F 2.86"]}, {"between": ["an intermediate with the bond whole, and a new group other than water on the metal", "a side reaction's product"], "is_a_saddle": true, "energy_kJ_per_mol": 23.9, "changing_bonds_ang": ["Ti–F 3.31"]}, {"between": ["the products' complex", "an intermediate with the bond whole, and a new group other than water on the metal"], "is_a_saddle": true, "energy_kJ_per_mol": 28.9, "changing_bonds_ang": ["O–Ti 3.07"]}, {"between": ["intermediate 2", "an intermediate with the bond whole, and a new group other than water on the metal"], "is_a_saddle": true, "energy_kJ_per_mol": 30.3, "changing_bonds_ang": ["O–Ti 2.47", "O–H 1.30", "O–H 1.14"]}, {"between": ["intermediate 2", "an intermediate with the bond whole, and a new group other than water on the metal"], "is_a_saddle": true, "energy_kJ_per_mol": 48.4, "changing_bonds_ang": ["O–H 1.31", "O–H 1.13"]}, {"between": ["the reactants' complex", "intermediate 2"], "is_a_saddle": true, "energy_kJ_per_mol": 56.8, "changing_bonds_ang": ["Ti–F 2.89", "F–H 1.00", "O–H 1.44"]}]}, "starts_in_the_search": 31654, "doubts": ["Some of these results are doubtful; see the notes after them."], "series": ["M(OH)F₂–OM(OH)₃, in which what changes is the element M", "Ti(OH)F₂–OTi(OH)₃ with each etchant"], "structures_ang": {"the separate cluster": ["O -1.329 0.663 -0.876", "Ti 0.437 0.256 -1.045", "O 1.435 1.741 -1.261", "O 0.717 -0.913 -2.389", "O 0.864 -0.545 0.577", "Ti 0.050 -0.851 2.113", "O -1.628 -0.264 1.860", "F 0.044 -2.614 2.494", "F 0.844 0.078 3.441", "H -2.013 0.454 -1.534", "H 1.149 2.666 -1.187", "H 1.280 -0.780 -3.170", "H -1.849 0.110 0.977"], "the reactants' complex": ["O -0.443 -3.151 1.351", "Ti -0.057 -1.391 1.625", "O 1.834 -1.605 1.240", "O -0.666 -1.304 3.347", "O -1.059 -0.602 0.323", "Ti -1.286 0.655 -0.955", "O -0.206 1.966 -0.151", "F -2.922 1.258 -0.399", "F -1.955 -0.367 -2.351", "F 2.721 -0.209 -0.463", "O -1.391 2.206 -2.589", "O 0.675 0.676 1.978", "O 0.560 0.120 -1.966", "H -0.377 -3.645 0.519", "H 2.132 -2.517 1.094", "H -0.691 -0.461 3.829", "H 0.369 2.581 -0.631", "H 2.349 -0.834 0.312", "H -1.454 3.132 -2.306", "H -2.098 2.078 -3.242", "H 1.619 0.788 2.168", "H 0.461 1.274 1.205", "H 0.501 -0.676 -2.517", "H 1.382 0.029 -1.421"], "saddle 1": ["O -2.092 0.628 -1.941", "Ti -0.735 -0.170 -1.005", "O -1.572 -0.365 0.808", "O 0.213 -0.618 -2.844", "O 0.211 1.163 -0.483", "Ti 1.320 1.858 1.027", "O 2.554 2.670 0.281", "F 0.116 3.261 1.369", "F 2.157 0.097 1.157", "F -0.232 0.706 2.448", "O -1.689 -2.184 -1.311", "O 2.000 2.136 3.087", "O 0.840 -1.485 -0.376", "H 0.862 -1.342 -2.860", "H -1.967 -1.197 1.110", "H -0.322 -0.691 -3.652", "H -2.745 0.106 -2.435", "H -0.989 0.094 1.615", "H -1.697 -2.501 -2.229", "H -2.602 -2.280 -0.994", "H 2.916 1.880 3.285", "H 1.435 1.579 3.652", "H 0.596 -2.341 0.010", "H 1.420 -1.004 0.281"], "intermediate 1": ["O -0.878 1.933 -2.398", "Ti -0.005 0.442 -1.783", "O 0.625 -0.178 -3.390", "O -1.457 -0.728 -1.507", "O -0.011 0.969 0.097", "Ti -0.241 0.482 1.751", "O -0.796 -0.541 3.733", "F 1.071 1.421 2.629", "F -1.597 1.617 2.297", "F 0.834 -1.089 1.673", "O 1.928 1.555 -1.684", "O 1.356 -1.165 -0.949", "O -1.831 -0.832 1.084", "H -1.414 2.486 -1.809", "H -1.520 -1.538 -2.038", "H 2.679 1.138 -2.136", "H -0.092 -1.069 4.141", "H -1.123 0.047 4.433", "H 2.228 1.734 -0.778", "H 1.407 -0.716 -3.581", "H 1.235 -1.279 0.023", "H 1.214 -2.039 -1.342", "H -1.838 -1.730 1.451", "H -1.772 -0.922 0.083"], "held point 1": ["O 0.304 1.093 -1.457", "Ti 1.253 0.475 0.358", "O 0.838 -1.476 -0.314", "O 2.665 -0.037 1.458", "O -0.037 0.709 1.345", "Ti -3.025 -0.597 -0.271", "O -3.114 -1.335 1.762", "F -1.694 -1.971 -0.343", "F -3.460 0.999 0.585", "F -2.163 0.316 -1.700", "O 2.031 2.473 0.225", "O -4.406 -1.213 -0.926", "O 2.958 0.227 -1.455", "H 0.795 0.890 -2.269", "H -0.128 -1.723 -0.322", "H 2.522 -0.115 2.413", "H -3.072 -2.297 1.892", "H 3.227 -0.698 -1.571", "H 2.490 2.804 1.015", "H 1.399 3.166 -0.031", "H -0.640 0.814 -1.597", "H -3.838 -1.014 2.325", "H 1.314 -2.194 0.133", "H 3.779 0.702 -1.254"], "the products' complex": ["O -0.764 0.809 1.661", "Ti -2.187 -0.254 1.046", "O -2.197 -0.561 -0.811", "O -2.951 -1.430 2.223", "O -3.483 1.014 1.108", "Ti 1.616 0.237 -1.682", "O -0.102 0.492 -2.002", "F 2.315 1.881 -2.112", "F 1.441 -1.375 -0.733", "F 2.148 -0.567 -3.233", "O -0.598 -1.795 0.909", "O 1.488 1.076 0.313", "O 3.817 -0.103 -0.980", "H -0.995 1.693 1.989", "H -2.954 -0.201 -1.301", "H -2.701 -2.364 2.301", "H -0.909 0.076 -1.560", "H -3.518 1.878 0.668", "H -0.188 -2.014 1.761", "H 0.151 -1.640 0.286", "H 0.626 0.955 0.816", "H 1.697 2.022 0.359", "H 3.900 -0.538 -0.116", "H 4.346 0.708 -0.911"], "saddle 2": ["O 0.805 -1.588 -1.327", "Ti 1.419 -0.793 0.213", "O 1.118 -1.968 1.589", "O 3.132 -0.276 0.094", "O 0.382 0.699 0.467", "Ti 0.503 2.608 -0.249", "O -0.404 2.193 -1.721", "F 0.794 4.378 -0.650", "F -0.562 3.060 1.159", "F 2.327 2.313 -0.324", "O -1.947 0.060 0.699", "O -1.510 -0.233 -1.974", "O -1.616 -2.257 1.956", "H 1.372 -1.780 -2.091", "H 1.707 -2.053 2.358", "H 3.271 0.681 -0.070", "H -0.843 1.305 -1.875", "H -2.104 -0.146 -0.253", "H -1.928 -0.820 1.181", "H -0.741 0.423 0.643", "H -1.966 -0.507 -2.784", "H -0.725 -0.825 -1.874", "H -0.630 -2.243 1.937", "H -1.855 -2.231 2.895"], "intermediate 2": ["O 1.592 -0.146 -1.133", "Ti 0.790 -0.608 1.132", "O 0.746 -2.570 0.074", "O 0.446 -1.248 2.605", "O -1.042 -0.301 0.384", "Ti -2.063 0.948 -0.911", "O -0.576 2.428 -0.157", "F -3.070 1.473 0.539", "F -2.621 2.369 -1.934", "F -0.750 0.508 -2.190", "O 1.168 1.230 1.421", "O -3.225 -0.333 -1.476", "O 2.912 -1.095 1.239", "H 0.793 0.126 -1.638", "H -1.695 -0.808 0.894", "H -0.044 -3.107 0.250", "H 0.123 2.053 0.456", "H 3.415 -1.060 0.408", "H -0.097 2.909 -0.849", "H 1.157 1.579 2.325", "H 2.176 0.628 -1.142", "H -4.080 -0.515 -1.052", "H 0.814 -2.510 -0.893", "H 3.133 -1.949 1.648"], "saddle 3": ["O 1.240 -0.694 -1.104", "Ti 0.573 -1.263 0.916", "O 0.685 -2.984 0.367", "O 0.507 -1.518 2.721", "O -1.159 -0.815 0.505", "Ti -2.029 1.486 -1.132", "O -0.986 2.309 0.233", "F -2.557 -0.186 -1.760", "F -0.366 1.188 -1.987", "F -3.477 1.499 0.010", "O 0.916 0.821 1.168", "O -2.645 2.751 -2.268", "O 2.809 -1.153 1.121", "H 1.239 -1.412 -1.757", "H -1.614 -1.186 -0.271", "H 0.860 -3.378 -0.501", "H -1.495 2.631 0.994", "H 3.305 -1.325 0.305", "H 0.208 1.440 0.790", "H 1.784 1.179 0.926", "H 0.684 0.028 -1.490", "H -2.080 3.153 -2.949", "H 0.424 -0.808 3.378", "H 3.172 -1.763 1.785"]}, "notes_on_the_results": {"doubts": ["The highest point of the climb is held point 1, and no saddle, so the barrier is only a rough one."]}, "run_times": ["search by a learned potential (OrbMol-v2) plus a model of solvation, 3 runs (24 atoms): 443 to 779 s each on 32 vCPUs (AMD EPYC, Intel Xeon).", "convergence of saddles, with the descents to their ends, by B3LYP-D4 in C-PCM water, in PySCF, 24 runs (24 atoms): 306 to 2,892 s each on 8 vCPUs (AMD EPYC, Intel Xeon).", "relaxation of the lowest candidates by B3LYP-D4 in C-PCM water, in PySCF, 12 runs (13 to 24 atoms): 362 to 988 s each on 8 vCPUs (AMD EPYC, Intel Xeon).", "search by a learned potential (OrbMol-v2) plus a model of solvation, 6 runs (11 to 24 atoms): 125 to 2,388 s each on 16 vCPUs (AMD EPYC, Intel Xeon).", "vibrations by B3LYP-D4 in C-PCM water, in PySCF, 13 runs (13 to 24 atoms): 248 to 2,814 s each on 16 vCPUs (AMD EPYC, Intel Xeon).", "def2-TZVPD single points in PySCF, in four functionals in SMD water, and in ωB97M-V also in C-PCM and a vacuum, 21 runs (24 atoms): 556 to 1,592 s each on 8 vCPUs (AMD EPYC, Intel Xeon).", "relaxed scan of a bond by B3LYP-D4 in C-PCM water, in PySCF (24 atoms): 470 s on 8 vCPUs (AMD EPYC).", "relaxation of the lowest candidates by B3LYP-D4 in C-PCM water, in PySCF, 8 runs (2 to 11 atoms): 12 to 163 s each on 4 vCPUs (AMD EPYC, Intel Xeon).", "vibrations by B3LYP-D4 in C-PCM water, in PySCF, 5 runs (2 to 11 atoms): 7 to 149 s each on 4 vCPUs (AMD EPYC, Intel Xeon).", "def2-TZVPD single points in PySCF, in four functionals in SMD water, and in ωB97M-V also in C-PCM and a vacuum, 6 runs (2 to 13 atoms): 11 to 519 s each on 4 vCPUs (AMD EPYC, Intel Xeon).", "search by a learned potential (OrbMol-v2) plus a model of solvation, 3 runs (2 to 9 atoms): 11 to 205 s each on 4 vCPUs (AMD EPYC, Intel Xeon)."]}